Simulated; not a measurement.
{"formula": "Ba2Ag2AsP", "space_group": "P-6m2", "property": "orbital make-up of the electronic states", "method": {"name": "r²SCAN+rVV10, with Löwdin's projections of the states", "program": "our DFT code", "known_error": "In our tests on 61 crystals, our DFT code and VASP agreed within 0.05 eV on a centre and 1 point on a share nine times in ten, but another choice of orbitals often changes a share by 10 to 60% of itself, and typically moves a centre by 0.1 eV, or by 0.3 for an early metal's d and 0.7 for a metal's p."}, "notes": ["Our DFT code projects the states on free atoms' orbitals, made orthogonal by Löwdin's method, and our own script averages over energy, so counts and shares are approximate.", "A shell's centre is the mean energy of the middle 80% of its filled states, over all its element's atoms, and its marks are the means around their 10% and 90% points. Its count includes its share of the bonds, so a formally empty shell has one too.", "Energies are from the valence-band top, and states are counted down to −12 eV, or −17 for Ba 5p, As 4s, As 4p and P 3p. A shell may have gaps between its marks, so its centre is a mean and needn't be a level. Weight in a distant band can pull a mark far out, and the centre too.", "The shares of the highest filled and the lowest empty state are means over any states that are degenerate with them. Those within 0.3 eV can differ, since a flatter band nearby can outweigh that state.", "The rest of the states lies in shells that aren't named, such as most elements' outer s, or in no orbital, as between the atoms. Most metals' empty p shells aren't projected on, so their neighbours' counts and shares take in part of that weight.", "The empty d shell of Ba is projected on for the shares, and not for the counts.", "The d shell of Ba is wide enough to take in part of the neighbours' states, so its weight in the filled states can be too high.", "These states are calculated without spin–orbit coupling, which would split Ba 5p."], "caution": "The crystal's structure or ground state is in some doubt; see the notes after the results.", "values": {"filled_shells": {"Ba 5p": {"electrons_per_atom": 6.0, "centre_eV": -13.82, "lower_mark_eV": -14.1, "upper_mark_eV": -13.2}, "Ag 4d": {"electrons_per_atom": 9.8, "centre_eV": -5.23, "lower_mark_eV": -5.7, "upper_mark_eV": -4.2}, "As 4s": {"electrons_per_atom": 1.8, "centre_eV": -10.73, "lower_mark_eV": -11.6, "upper_mark_eV": -7.7}, "As 4p": {"electrons_per_atom": 4.7, "centre_eV": -2.4, "lower_mark_eV": -5.5, "upper_mark_eV": -1.2}, "P 3p": {"electrons_per_atom": 4.6, "centre_eV": -2.44, "lower_mark_eV": -5.4, "upper_mark_eV": -1.3}}, "shares_within_0.3_eV_of_the_valence_band_top_percent": {"As 4p": 49, "P 3p": 20, "Ag 4d": 15, "Ba 5d": 10, "the rest": 6}, "shares_within_0.3_eV_of_the_conduction_band_bottom_percent": {"Ba 5d": 75, "P 3p": 5, "As 4p": 4, "Ag 4d": 3, "the rest": 13}, "shares_of_the_highest_filled_state_percent": {"As 4p": 49, "P 3p": 28, "Ag 4d": 15, "Ba 5d": 1, "the rest": 7}, "shares_of_the_lowest_empty_state_percent": {"Ba 5d": 83, "P 3p": 2, "As 4p": 2, "the rest": 13}}, "structure": {"cell": {"a": 4.548, "c": 8.881}, "sites": [["Ba", "2g", 0, 0, 0.2468], ["Ag", "1c", "1/3", "2/3", 0], ["Ag", "1f", "2/3", "1/3", 0.5], ["As", "1d", "1/3", "2/3", 0.5], ["P", "1e", "2/3", "1/3", 0]], "relaxed_in": "r²SCAN+rVV10", "starting_structure": "a calculated one from the Open Quantum Materials Database"}, "ground_state": {"method": "r²SCAN+rVV10", "program": "our DFT code", "energy_above_hull_meV_per_atom": 4, "magnetic_order": "none"}, "notes_on_the_results": {"notes": ["The highest energy at which Ba 5p holds most of the states is −13.60 eV, and the next band begins 2.40 eV above that.", "The remaining notes are on the crystal's structure and ground state.", "In r²SCAN+rVV10, a gap as narrow as this crystal's is often half the real one, or less."]}, "run_times": {"this_property": ["Our DFT code, r²SCAN+rVV10 single point with density of states, 2 runs (6 atoms, 256 k-points, 1,372-point k-mesh for the density of states): 9 to 10 s each on 16 vCPUs (AMD EPYC).", "Of these, the runs added for the analysis of the shells (methods run: r²SCAN+rVV10) used 2.4 vCPU-minutes.", "Of these, the runs added for the analysis of the band edges (methods run: r²SCAN+rVV10) used 2.7 vCPU-minutes.", "A calculation may also rest on runs that weren't added for it."]}}